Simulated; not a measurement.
{"material": "amorphous As₁₁Te₅₀Se₃₉", "nominal_atomic_percent": {"As": 11.0, "Se": 39.0, "Te": 50.0}, "how_its_cells_were_made": "A learned potential (a NEP) cooled 6 melts of about 100 atoms (starting temperature 1200 K) at 0.7 K/ps, under 0.3 GPa, and another, PET-MAD, annealed them. VASP, in r²SCAN+rVV10 without spin, then relaxed each glass's atoms and volume at 0 K. The melts were cooled under a load, which was chosen to bring six trial glasses near their measured densities. So fast a quench leaves more disorder than a real glass has, and the composition may really crystallise or unmix.", "cell": "Number 2 of 6. One cell's values scatter about the glass's.", "atoms_in_the_cell": {"As": 12, "Se": 39, "Te": 50}, "structure": {"method": "A learned potential's quench, last relaxed in r²SCAN+rVV10 by our DFT code.", "cubic_cell_side_angstrom": 14.859, "positions_angstrom": {"As": [[10.39, 2.23, 11.44], [7.85, 8.07, 3.76], [14.71, 6.17, 12.19], [8.14, 10.26, 9.03], [14.18, 7.66, 7.84], [2.59, 7.7, 10.64], [9.28, 3.01, 5.88], [7.39, 11.71, 1.06], [11.18, 1.45, 0.66], [3.31, 5.28, 1.27], [3.61, 4.31, 4.96], [6.95, 0.14, 2.81]], "Se": [[2.27, 5.74, 11.96], [12.64, 5.85, 8.36], [4.92, 7.32, 10.11], [8.79, 8.87, 5.79], [2.61, 5.96, 3.48], [4.32, 4.01, 8.57], [5.06, 3.22, 3.38], [14.29, 8.29, 11.37], [8.22, 0.34, 9.52], [1.24, 4.3, 0.4], [12.65, 1.99, 5.34], [5.24, 8.09, 1.38], [4.01, 9.75, 13.03], [5.54, 0.93, 0.89], [8.29, 13.8, 0.24], [13.57, 11.34, 7.87], [0.57, 3.52, 10.08], [0.04, 7.02, 5.59], [1.84, 6.67, 8.47], [13.5, 2.18, 0.77], [6.39, 12.64, 3.06], [8.57, 3.11, 3.57], [5.74, 0.7, 4.83], [7.03, 3.33, 6.7], [9.88, 6.85, 3.23], [12.1, 8.99, 0.42], [9.23, 0.62, 6.31], [9.4, 12.0, 7.86], [0.57, 14.05, 11.11], [3.3, 11.78, 12.11], [1.57, 2.99, 4.7], [10.44, 5.78, 13.81], [6.17, 6.5, 4.63], [5.46, 2.05, 11.82], [12.34, 11.26, 14.62], [0.74, 14.63, 6.98], [6.1, 13.47, 6.17], [9.29, 10.76, 2.23], [8.56, 2.16, 12.99]], "Te": [[9.4, 13.01, 12.84], [9.52, 12.11, 4.46], [0.14, 11.56, 11.57], [0.19, 11.87, 5.0], [12.54, 11.23, 10.21], [2.46, 12.8, 8.05], [12.84, 12.87, 1.81], [12.13, 9.37, 6.81], [8.65, 6.09, 10.36], [4.95, 14.22, 8.3], [14.69, 6.41, 0.05], [2.6, 2.27, 8.92], [14.75, 0.75, 2.55], [2.18, 0.48, 4.96], [4.05, 10.19, 8.84], [2.75, 7.69, 0.49], [8.34, 5.01, 0.27], [11.2, 7.4, 10.74], [3.47, 11.68, 2.17], [10.7, 3.62, 2.27], [6.65, 9.47, 12.42], [9.72, 3.79, 9.42], [1.69, 14.46, 0.4], [4.44, 9.39, 3.45], [6.36, 6.3, 13.66], [13.48, 2.0, 9.25], [13.13, 5.48, 4.48], [10.8, 6.7, 5.67], [7.31, 0.1, 11.88], [11.72, 0.31, 6.98], [6.44, 11.6, 10.56], [4.21, 13.61, 13.74], [12.06, 10.91, 4.23], [14.68, 0.63, 13.21], [3.41, 0.64, 11.33], [6.98, 5.86, 6.99], [10.35, 13.4, 9.81], [2.65, 8.59, 6.92], [0.87, 10.94, 1.15], [6.41, 9.51, 7.14], [10.92, 14.66, 2.72], [0.25, 9.57, 3.44], [11.82, 3.75, 13.03], [3.05, 12.11, 5.22], [12.09, 14.17, 13.21], [13.74, 3.75, 7.01], [9.89, 9.49, 12.01], [9.63, 8.71, 14.69], [5.45, 5.0, 11.04], [3.31, 1.76, 1.92]]}}, "density": {"method": "The volume that VASP's r²SCAN+rVV10 gave after the learned potential's quench.", "known_error": "It was about 4% under the measured density in 32 chalcogenide glasses and films.", "g_per_cm3": 5.24}, "thermal_conductivity": {"method": "Calculated by the harmonic theory of Allen and Feldman, in r²SCAN+rVV10 without spin, by our plane-wave PAW DFT code. That relaxed the cell's atoms again at its volume, to 0.003 eV/Å, and found its force constants by perturbation theory, at 300 eV and Γ. They were interpolated to 4×4×4 wavevectors. The long-ranged forces of the Born charges are left out in this cell, where the filled and empty levels at that k-point, which may be a defect's, lie within 0.5 eV, and the levels there are smeared by 0.05 eV. A mode's diffusivity sums its couplings to the others by the heat flux, and we gave that sum's delta function a Gaussian's standard deviation of 0.29 meV, which is four spacings of the lower half of the modes. The modes have Bose–Einstein statistics, and the structure is frozen at every temperature. Anharmonicity, the long free paths of sound waves, any electrons' heat and a film's interfaces are left out.", "known_error": "It usually reads low, and it failed its check on changes. For about 35 chalcogenide glasses and films at room temperature, it gave a median of about 0.75 of the measured value, and 0.6 to 1.15 for eight in ten. Most bulk selenides read about 0.7, as did Ge₂Sb₂Te₅, the best-measured film, while one laboratory's films and two Te-rich glasses mostly read high. It followed the changes among bulk Ge–Ga–Se glasses, but among like tellurides it did worse than assuming none. Other temperatures are unchecked, and many such glasses soften or crystallise below 600 K.", "at_300_k_w_per_m_k": 0.146, "along_x_y_and_z_at_300_k_w_per_m_k": [0.157, 0.148, 0.133], "by_temperature_w_per_m_k": {"100 K": 0.137, "150 K": 0.143, "200 K": 0.145, "250 K": 0.146, "300 K": 0.146, "400 K": 0.147, "500 K": 0.147, "600 K": 0.147}}, "run_times": ["r²SCAN+rVV10 relaxation, perturbation theory and Allen–Feldman sums in our DFT code (101 atoms): 2,812 s on 16 vCPUs (AMD EPYC)."]}